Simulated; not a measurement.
{"subject": "Segregation of Ta in place of Cu to the (101)[010] symmetric tilt boundary of CuAl2 (θ phase)", "series": ["Guests in place of Cu at the (101)[010] symmetric tilt boundary of CuAl2 (θ phase), in which the guest changes", "Ta in place of Cu at the grain boundaries of CuAl2 (θ phase), in which the boundary changes"], "method": "Plane-wave PAW r²SCAN, at a cutoff of 450 eV, with no spin–orbit coupling, zero-point energy or entropy. The periodic cell has 168 sites and one guest for every 0.92 nm² of the boundary, 9.8 Å from its images. Its size is fixed, and its second boundary, whose atoms are held, is 13.3 Å away. The learned potential PET-MAD proposed forms at the boundary from 24 starts. r²SCAN relaxed 3 of those forms, mostly the likeliest to be lowest. The perfect crystal, in a cell of 96 sites, was searched likewise. Throughout, the perfect crystal included, the guest replaces one Cu atom. It may prefer another sort of site, which isn't compared here. A guest beside a vacancy wasn't tried, and a large one may lie lower there. Relaxations ran to 0.015 eV/Å, looser than the program's default, on 4 k-points with a Gaussian smearing of 0.25 eV. Each energy is a single point on 23 k-points, at a smearing of 0.15 eV, with a search for lower electronic states, extrapolated to no smearing. In those the program solves a few k-points and interpolates to the rest, which isn't its default, and the search's trials take a coarser mesh. The other cells' meshes are about as dense. The other methods are such single points on r²SCAN's lowest structures, scaled to their own volume of CuAl2: PBEsol (360 eV, lengths × 1.0011) and RPBE (360 eV, lengths × 1.0199). Neighbours are an element's atoms up to 1.25 times as far as its nearest. A Bader charge is left out where the program warned that the basins are ill-defined. A segregation energy is a form's energy less that of the guest's lowest form in the perfect crystal, so a negative one means that the boundary binds it. Whether the guest would dissolve or precipitate isn't tested.", "known_errors": "In our tests on 6 cases in conducting compounds, twice the area moved the lowest segregation energy by 0.03 eV on average (3% of the mean size, and at most 0.05 eV), and the change in the work of separation by 0.02 eV on average (2% of the mean size, and at most 0.03 eV). Harder searches on other potentials found a form over 0.05 eV lower, in the bulk or at the boundary, in 1 of 20 random cases, and on the faces in 1 of 20. The wider cells were of NiAl, RuAl and TiN, the searches were in those, ZrN and TaN, and neither had a silicide or an antisite.", "lab_check": "Too few measurements could be compared to pass or fail our segregation energies in conducting compounds. Against the only one, a loosely measured free energy in NiAl, r²SCAN bound the guest too strongly, by 438% of the measured size.", "clean_boundary": {"method": "r²SCAN", "crystal": "θ phase", "disorientation_deg": 77.37, "energy_J_m2": 0.232, "excess_volume_A": 0.16, "work_of_separation_J_m2": 2.21, "roomiest_hole_radius_A": 1.97, "roomiest_hole_radius_in_the_bulk_A": 1.85, "repeat_in_coincidence_cells": 1, "found_by": "A search of 2,770 trials on interatomic potentials, ranked by the learned PET-MAD, varied the grains' slide, the boundary's number of atoms and its repeat, at the crystal's composition. r²SCAN relaxed the lowest candidates, and this is the lowest of those that ended soundly, or the simplest that ties with it. Another form lies within 3% of its energy."}, "doubts": ["Some of these results are doubtful; see the notes after them."], "in_the_perfect_crystal": [{"form": "in place of Cu", "r²SCAN": {"site_without_the_guest": {"neighbours": "2 Cu at a mean 2.40 Å and 8 Al at a mean 2.56 Å", "Voronoi_volume_A3": 12.1}, "guest_to_neighbours_A": {"Cu": [2.46, 2.46], "Al": [2.67, 2.67, 2.67, 2.67, 2.67, 2.67, 2.67, 2.68]}, "guest_Voronoi_volume_A3": 13.7, "largest_move_of_the_host_A": 0.13, "guest_Bader_charge_e": -1.42}}], "at_the_boundary": [{"form": "off its site, 1.3 Å from the plane, with one Cu site left empty 3.2 Å away", "such_places_per_nm2": 8.67, "r²SCAN": {"site_without_the_guest": {"neighbours": "8 Al at a mean 2.57 Å and 2 Cu at a mean 2.45 Å", "Voronoi_volume_A3": 12.4}, "guest_off_that_site_A": 3.16, "guest_to_neighbours_A": {"Al": [2.58, 2.59, 2.72, 2.73, 2.81, 2.81, 2.87, 2.88, 3.11], "Cu": [2.99, 3.1, 3.14, 3.3, 3.32, 3.36]}, "guest_Voronoi_volume_A3": 16.1, "largest_move_of_the_host_A": 1.38, "segregation_energy_eV": -0.72}}, {"form": "in place of Cu, on the plane", "such_places_per_nm2": 4.34, "r²SCAN": {"site_without_the_guest": {"neighbours": "8 Al at a mean 2.57 Å and 2 Cu at a mean 2.49 Å", "Voronoi_volume_A3": 12.6}, "guest_off_that_site_A": 0.52, "guest_to_neighbours_A": {"Al": [2.6, 2.66, 2.69, 2.72, 2.73, 2.81, 2.86, 2.88, 3.24], "Cu": [2.66, 2.8]}, "guest_Voronoi_volume_A3": 16.0, "largest_move_of_the_host_A": 0.79, "segregation_energy_eV": -0.41}}], "lowest_form": {"segregation_energy_eV": {"r²SCAN": -0.72, "PBEsol": -0.28, "RPBE": -0.41}, "agreement": "The methods agree on the sign. In r²SCAN, PBEsol and RPBE the boundary binds the guest. They span 0.44 eV, or 61% of the largest."}, "cohesion": {"method": "The cell is parted at the weakest cut that was found for the clean boundary (others may be as weak) by 13 Å of vacuum, with a dipole correction, and relaxed. The change in the work of separation is the guest's energy on the faces less that in its lowest form at the boundary (Rice and Wang's measure), so a positive one strengthens it and a negative one embrittles it. This is ideal brittle parting, with no plasticity, and it matters only as far as the guest gathers there. r²SCAN relaxed 3 of the potential's forms on the faces.", "lab_check": "Too few measurements could be compared to pass or fail our changes to cohesion in conducting compounds. r²SCAN had the right sign for 0 of 2 guests that mechanical tests find to strengthen NiAl's boundaries, or for 2 of 2 with the guest left where the cut finds it. No other compound was checked.", "doubts": ["Some of these results are doubtful; see the notes after them."], "with_the_guest_in_its_lowest_form_on_or_just_under_either_face": {"form": "in place of Cu, 1.5 Å beneath the outermost plane of a face that ends in Al and Cu", "r²SCAN": {"site_without_the_guest": {"neighbours": "2 Cu at a mean 2.46 Å and 8 Al at a mean 2.54 Å", "Voronoi_volume_A3": 12.1}, "guest_off_that_site_A": 0.82, "guest_to_neighbours_A": {"Al": [2.62, 2.69, 2.7, 2.72, 2.74, 2.95, 2.97, 3.02, 3.08], "Cu": [2.62, 2.74, 3.0]}, "guest_Voronoi_volume_A3": 17.0, "largest_move_of_the_host_A": 1.26, "guest_Bader_charge_e": -0.45, "change_in_work_function_eV": -0.14, "segregation_energy_eV": -0.73}, "change_in_work_of_separation_eV_per_guest": {"r²SCAN": -0.01, "PBEsol": -0.18, "RPBE": -0.12}, "at_this_coverage": {"r²SCAN": {"J_m2": 0.0, "percent_of_the_clean_work": -0.1}}, "agreement": "In PBEsol and RPBE it lowers the work of separation of the boundary. In r²SCAN the value is within 0.05 eV of zero. They span 0.17 eV, or 94% of the largest."}, "with_the_guest_left_where_that_cut_finds_it": "That cut misses the guest, which stays 1.3 Å under a face.", "notes_on_the_results": {"doubts": ["A form that counts on the faces moves three or more of the host's atoms by over 0.6 Å in this narrow cell, so its energy may depend on the coverage. "]}}, "structure": {"about": "The lowest form at the boundary, relaxed in r²SCAN, in Å, from the guest outwards. The boundary is normal to z.", "cell": [[9.002, -3.842, 0.0], [6.001, 7.685, 0.0], [0.0, 0.0, 26.559]], "atoms": "Ta 0.00 0.00 0.00; Al -1.20 -0.78 2.15; Al 1.82 1.78 -0.48; Al -0.98 -0.71 -2.43; Al 0.95 -2.27 -1.19; Al -2.12 1.49 -1.09; Al -1.04 2.27 1.29; Al 2.01 -1.61 1.27; Al -1.94 -2.10 -0.34; Cu 0.05 1.62 -2.51; Cu -0.14 -2.84 1.24; Al 0.86 0.77 2.89; Cu 3.00 -0.59 -0.68; Cu 2.87 0.83 1.40; Cu -0.06 3.24 -0.71; Cu -3.02 0.78 1.25; Al 2.02 0.11 -2.88; Al 1.82 3.24 1.84; Al 0.81 -2.21 3.69; Cu 2.96 -0.70 3.29; Cu -2.97 -2.16 -2.59; Cu 0.04 0.13 -4.50; Cu 3.04 -2.21 -2.55; Al -4.14 -1.45 1.27; Cu 0.06 -4.52 -0.65; Al 2.05 3.28 -2.46; Al -2.23 1.66 3.67; Cu -0.16 3.19 3.31; Al 4.18 1.61 -1.27; Cu -3.22 -0.65 3.37; Al -0.97 -3.70 -2.89; Al 0.98 -2.23 -4.13; Al -2.00 1.61 -4.13; Al -2.23 -3.07 3.04; Al -3.95 0.11 -2.91; Cu -0.12 4.74 1.29; Al -0.91 3.96 -2.95; Al -1.10 -0.71 4.87; Al 1.80 -4.53 1.35; Al -2.16 4.59 -0.24; Al -5.02 0.82 -0.31; Al 4.90 -0.76 1.31; Al 4.46 2.75 1.16; Cu -0.11 1.63 5.13; Al -2.04 -1.37 -4.86; Al 0.96 2.44 -4.82; Al 2.13 -4.57 -2.22; Cu -0.11 -4.50 3.17; Al 3.85 1.64 3.61; Al -4.96 -2.22 -1.08; Al 5.08 -0.76 -2.23; Al 1.93 0.13 5.47; Al -2.22 4.64 2.82; Al 3.98 1.60 -4.15; Al -5.18 0.78 2.89; Al 1.93 3.12 4.81; Cu 2.89 -2.21 5.15; Al 2.07 0.09 -6.00; Al 3.98 -1.38 -4.76; Cu -3.14 -2.20 5.20; Cu 0.01 -1.40 -6.35; Cu 3.01 -3.71 -4.45; Cu -2.95 -3.70 -4.52; Al -1.07 -3.71 5.48; Al -5.22 -2.20 3.67; Al -0.96 0.96 -6.68; Cu 6.12 1.65 -2.60; Al -5.00 -2.21 -4.14; Al 1.90 -4.53 4.78; Al -1.09 4.01 5.48; Al -4.08 0.16 5.55; Al 4.93 -0.69 4.81; Cu -0.10 0.13 7.01; Al 0.86 -2.21 6.67; Al -0.94 -3.74 -6.01; Al 0.98 -5.22 -4.79; Al -3.95 0.13 -5.98; Al -2.13 1.65 6.67; Al -0.95 3.95 -5.99; Cu -3.00 2.46 -6.33; Cu 3.00 2.44 -6.34; Cu 6.03 0.10 -4.44; Al 2.05 -2.88 -6.66; Al 0.85 2.47 7.35; Al -2.16 -1.37 7.39; Al 3.86 1.63 6.65; Cu 5.89 1.66 5.09; Al -2.06 -1.38 -7.86; Al 0.94 2.46 -7.86; Al -3.96 -2.89 -6.70; Al 3.87 -1.37 7.35; Al 5.05 0.96 -6.66; Cu 2.89 -3.72 7.01; Cu -3.11 -3.73 7.02; Al 0.94 -0.54 -8.53; Cu -0.02 -2.88 -8.22; Al -5.17 -2.23 6.69; Al 1.95 0.13 8.52; Cu 2.99 0.96 -8.21; Cu -3.02 0.97 -8.21; Cu -6.00 -1.39 -6.32; Al 3.95 -1.38 -7.85; Cu -0.08 -1.38 8.87; Al 0.87 -5.21 7.32; Cu 5.89 0.15 6.99; Al -1.04 0.98 9.20; Al -1.04 -3.72 8.52; Al -2.06 3.30 -8.52; Al -4.06 0.14 8.53; Al -1.05 3.98 8.51; Al 0.94 -5.22 -7.84; Cu -0.03 4.81 -8.21; Cu 2.92 2.46 8.87; Cu -3.08 2.48 8.87; Al -0.93 0.96 -9.66; Al 1.96 -2.86 9.21; Al -5.06 -0.54 -8.52; Al 3.94 3.30 -8.53; Al 2.07 -2.88 -9.66; Al -4.04 -2.87 9.21; Cu 2.92 -0.57 -10.06; Al 4.97 0.98 9.19; Cu -3.08 -0.57 -10.06; Cu -0.08 3.28 -10.06; Al -2.12 -1.38 10.38; Al -0.98 -2.01 -10.45; Al 0.88 2.46 10.38; Al 2.02 1.83 -10.45; Al -3.93 -2.88 -9.66; Cu -6.09 -1.37 8.88; Al 5.07 0.96 -9.66; Cu -0.08 -4.41 -10.06; Al 0.90 -0.54 11.06; Cu -0.07 -2.88 10.74; Al 3.89 -1.38 10.38; Cu 2.93 0.96 10.74; Cu -3.07 0.97 10.74; Al -3.98 1.83 -10.45; Al 0.88 -5.22 10.38; Al -2.10 3.31 11.06; Cu -0.07 4.81 10.75; Al 1.03 -0.52 -12.02; Cu 0.00 1.73 -12.02; Al 3.90 3.30 11.07; Al -2.04 0.35 -12.02; Al -5.10 -0.54 11.07; Al -0.96 0.97 12.18; Al 0.96 -3.50 -12.02; Cu 3.00 -2.11 -12.02; Cu -3.00 -2.11 -12.02; Al -1.97 3.32 -12.02; Al 3.96 0.35 -12.02; Al 2.04 -2.87 12.18; Al -6.98 -2.01 -10.45; Al 0.96 4.19 -12.02; Cu 2.92 -0.57 12.59; Cu -3.08 -0.57 12.59; Cu -0.08 3.28 12.59; Al -4.97 -0.52 -12.02; Al 4.03 3.32 -12.02; Al -3.96 -2.87 12.18; Al -0.98 -2.01 12.97; Al 5.04 0.97 12.18; Al 2.02 1.83 12.97; Cu -0.08 -4.41 12.59; Cu 6.00 1.73 -12.02; Al -3.98 1.83 12.97; Al -6.98 -2.01 12.97"}, "notes_on_the_results": {"doubts": ["A form that counts at the boundary moves three or more of the host's atoms by over 0.6 Å in this narrow cell, so its energy may depend on the coverage. "]}, "run_times": ["relaxations with the learned potential PET-MAD, which propose the guest's sites, 3 runs (96 to 168 atoms): 77 to 261 s each on 16 vCPUs (AMD EPYC, Intel Xeon).", "r²SCAN relaxation, 12 runs (96 to 168 atoms): 84 to 915 s each on 8 vCPUs (AMD EPYC).", "r²SCAN single point, with a search for lower electronic states, in the DFT code (96 atoms): 375 s on 8 vCPUs (AMD EPYC).", "r²SCAN single point, with a search for lower electronic states, in the DFT code, 7 runs (96 to 168 atoms): 22 to 42 s each on one H200.", "PBEsol stresses of the perfect crystal, for its lattice, in the DFT code (6 atoms): 51 s on 16 vCPUs (AMD EPYC).", "PBEsol single point, with a search for lower electronic states, in the DFT code, 2 runs (96 atoms): 158 to 348 s each on 8 vCPUs (AMD EPYC, Intel Xeon).", "RPBE stresses of the perfect crystal, for its lattice, in the DFT code (6 atoms): 49 s on 16 vCPUs (AMD EPYC).", "RPBE single point, with a search for lower electronic states, in the DFT code, 2 runs (96 atoms): 138 to 369 s each on 8 vCPUs (AMD EPYC, Intel Xeon).", "r²SCAN relaxation, in which at least one calculation stopped for want of memory: 671 s on 8 vCPUs (AMD EPYC).", "r²SCAN relaxation (168 atoms): 19 s on one H200.", "PBEsol single point, with a search for lower electronic states, in the DFT code, 2 runs (168 atoms): 20 to 25 s each on one H100.", "PBEsol single point, with a search for lower electronic states, in the DFT code, 3 runs (168 atoms): 16 to 25 s each on one H200.", "RPBE single point, with a search for lower electronic states, in the DFT code (168 atoms): 24 s on one H100.", "RPBE single point, with a search for lower electronic states, in the DFT code, 4 runs (168 atoms): 18 to 35 s each on one H200.", "r²SCAN relaxation, 3 runs (168 atoms): 445 to 1,030 s each on 16 vCPUs (AMD EPYC, Intel Xeon)."]}